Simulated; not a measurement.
{"fragment": "tmeda", "formula": "C6H16N2", "abbreviations": {"tmeda": "tetramethylethylenediamine, C6H16N2"}, "face": "NiAl(110)", "about": "Part of a network of reactions for the thermal atomic layer deposition of NiAl on itself. The slab was cut from the crystal at rev-vdW-DF2's lattice (a = 2.881 Å), and is 6.2 Å thick, with its lowest 50% of atoms held and Al and Ni outermost. In rev-vdW-DF2 it had the lowest surface energy of 8 endings of 5 low-index faces that aren't polar, each in its smallest cell, at chemical potentials midway between those of the film's equilibria with its two neighbouring solids. In rev-vdW-DF2's tests of this slab with Cl, CO and an adatom, a finer k-mesh than the energies' moved an energy of adsorption by up to 0.02 eV (1.2%), a wider cell (where the site was the same) by 0.01 eV (1.1%), and more held layers by 0.04 eV (2.9%), where the percentages are of those energies' mean size.", "method": "Plane-wave PAW DFT. rev-vdW-DF2 made the structures and vibrations, from starts that learned potentials proposed, and r²SCAN+rVV10, optB88-vdW and RPBE are single points on those structures. optB88-vdW is close kin to rev-vdW-DF2, so their agreement shows little, and RPBE has no dispersion, so it binds large fragments too weakly. A star marks what is adsorbed. Each fragment is alone in its cell on a clean face, where a film that grows is crowded and rough. Energies are electronic, with no zero-point energy unless they say so. The slab is Al32Ni32, with its lowest 32 atoms held, in a cell of 0.94 nm² by 22.5 Å, with a dipole correction. Its k-mesh is 2×2 shifted for structures and 3×3 for energies, which are extrapolated from a Gaussian smearing of 0.2 eV. Each energy had a search for lower electronic states. rev-vdW-DF2's also tested for a magnet, and the other methods have spin only where it found one. Free molecules and solids were relaxed in rev-vdW-DF2 too, in cells and meshes of their own, and each method has one cutoff for them and the slab. Atoms count as bonded within 1.22 times the sum of their covalent radii plus 0.1 Å, and hollows of different stacking aren't told apart. Wavenumbers are with the slab held still, so by the reduced mass the stretch of a bond to one of its atoms is too low, by up to about half where that atom is much the lighter.", "search": "The learned potential PET-MAD relaxed 112 starts, which were made by docking it at random sites. It then tried 96 changes to the lowest. Another learned potential relaxed 144 more starts. DFT relaxed 3 of the proposed structures.", "known_errors": ["Against 9 binding energies of H, O and small molecules on Ru, Rh and Ir, derived from measurements, the mean absolute error was 0.33 eV (29% of the mean size) in rev-vdW-DF2, 0.49 (43%) in r²SCAN+rVV10, 0.33 (29%) in optB88-vdW and 0.29 (25%) in RPBE. In rev-vdW-DF2, all of them were too strong. RPBE's error is mostly that of NH₃ and two alkanes, which it binds too weakly or not at all. In rev-vdW-DF2, 7 differences between them of over 0.2 eV (0.61 on average) were 25% off, and 100% had the right sign. So rev-vdW-DF2 missed our pass mark (0.2 eV and 25%, with differences under 50% off and 85% right in sign). Trends between faces are barely tested. No measured case had a halogen, a precursor or a large ligand, or was on Mo or a compound.", "A random 75 early fragments were searched again, about three times as hard and from another seed. In rev-vdW-DF2 that found a state over 0.1 eV lower (3% of a mean formation energy) in 6 of them, by at most 0.8 eV. The larger ones among them had had about 50 to 65 starts on PET-MAD, where later ones have 112."], "adsorption_energy_eV": {"reaction": "tmeda(g) → tmeda*", "rev-vdW-DF2": -1.45, "r²SCAN+rVV10": -1.57, "optB88-vdW": -1.57, "RPBE": 0.15, "range": "1.72 eV, 145% of their mean size (0.12 eV without RPBE)", "signs": "differ, but only by RPBE's"}, "formation_energy_eV": {"reaction": "6 CH4(g) + 2 NH3(g) → tmeda* + 7 H2(g)", "rev-vdW-DF2": 4.3, "r²SCAN+rVV10": 4.92, "optB88-vdW": 4.14, "RPBE": 7.31, "range": "3.17 eV, 61% of their mean size (0.78 eV without RPBE)", "signs": "agree"}, "desorption": {"about": "Whole, by detailed balance with an ideal gas, assuming that every collision sticks with no barrier, on 15 sites a nm². It may react sooner. The adsorbate's atoms vibrate harmonically on a rigid slab, with imaginary modes and those under 50 cm⁻¹ raised to that, which understates the entropy of what is loosely bound.", "°C": [200, 300, 400], "rev-vdW-DF2_zero_point_change_on_adsorbing_eV": 0.07, "free_energy_of_adsorption_at_10_Pa_eV": {"rev-vdW-DF2": [0.06, 0.36, 0.65], "r²SCAN+rVV10": [-0.06, 0.24, 0.53], "optB88-vdW": [-0.07, 0.23, 0.53]}, "log10_rate_constant_per_s": {"rev-vdW-DF2": [4.5, 7.0, 8.7], "r²SCAN+rVV10": [3.3, 5.9, 7.8], "optB88-vdW": [3.2, 5.9, 7.7], "range": [1.3, 1.1, 1.0]}, "unbound_at_this_structure_or_too_weakly_bound_for_a_rate_in": ["RPBE"]}, "in_rev-vdW-DF2": {"bonded": "N to 1 Al (×2)", "bonds_to_the_slab_Å": {"N5–Al(s)": [2.33], "N16–Al(s)": [2.33]}, "own_bonds_Å": {"C1–N5": 1.48, "N5–C6": 1.48, "N5–C10": 1.49, "C10–C13": 1.52, "C13–N16": 1.49, "N16–C17": 1.48, "N16–C21": 1.48}, "bader_charge_e": -0.21, "bader_charges_e": {"C1": 0.28, "N5": -1.06, "C6": 0.29, "C10": 0.28, "C13": 0.28, "N16": -1.06, "C17": 0.29, "C21": 0.28}, "work_function_eV": {"clean": 4.89, "with_it": 3.01}, "largest_move_of_a_slab_atom_Å": 0.26, "wavenumbers_cm-1": "69 73 77 122 135 147 179 203 207 242 265 271 307 308 315 339 425 431 446 482 503 767 798 847 973 975 1010 1014 1043 1057 1074 1087 1129 1138 1165 1173 1226 1227 1266 1307 1334 1377 1380 1392 1404 1405 1413 1415 1421 1422 1426 1431 1441 1444 1449 1455 2827 2833 2877 2880 2884 2888 2889 2906 2973 2974 2986 2987 3009 3009 3024 3024", "poses_and_their_eV_above_it_on_the_structures_mesh": [["N to 1 Al (×2)", 0.0], ["N to 1 Al (×2)", 0.14], ["N to 1 Al", 0.32]], "structure_Å": "C1 0.00 0.00 3.02; H2 -0.83 -0.61 2.63; H3 0.94 -0.40 2.62; H4 0.00 -0.05 4.12; N5 -0.16 1.40 2.57; C6 0.91 2.20 3.20; H7 0.83 2.17 4.31; H8 1.88 1.79 2.89; H9 0.86 3.25 2.86; C10 -1.53 1.84 2.95; H11 -2.21 1.37 2.21; H12 -1.78 1.43 3.95; C13 -1.73 3.35 2.95; H14 -1.48 3.77 3.95; H15 -1.05 3.82 2.21; N16 -3.10 3.80 2.57; C17 -4.17 2.99 3.20; H18 -5.14 3.41 2.89; H19 -4.08 3.03 4.31; H20 -4.12 1.95 2.86; C21 -3.26 5.20 3.02; H22 -4.20 5.60 2.62; H23 -2.43 5.81 2.63; H24 -3.26 5.25 4.12; Al(s) 0.02 1.44 0.25; Al(s) -3.28 3.76 0.25"}, "run_times": ["a search for a fragment's poses with the learned potential PET-MAD (88 atoms): 429 s on 16 vCPUs (AMD EPYC).", "relaxations with a learned potential, and not DFT (88 atoms): 22 s on one shared H100.", "rev-vdW-DF2 relaxation of a slab, 4 runs (64 to 88 atoms): 23 to 249 s each on 16 vCPUs (AMD EPYC, Intel Xeon).", "rev-vdW-DF2 single point on a slab, with a search for lower electronic states, 3 runs (64 to 88 atoms): 11 to 216 s each on 16 vCPUs (AMD EPYC, Intel Xeon).", "r²SCAN+rVV10 single point on a slab, with a search for lower electronic states, 2 runs (64 to 88 atoms): 71 to 111 s each on 16 vCPUs (AMD EPYC).", "optB88-vdW single point on a slab, with a search for lower electronic states, 2 runs (64 to 88 atoms): 18 to 71 s each on 16 vCPUs (AMD EPYC).", "RPBE single point on a slab, with a search for lower electronic states, 2 runs (64 to 88 atoms): 17 to 23 s each on 16 vCPUs (AMD EPYC).", "rev-vdW-DF2 force constants of an adsorbate by finite differences in the DFT code, 4 runs (88 atoms): 279 to 494 s each on 16 vCPUs (AMD EPYC, Intel Xeon)."]}